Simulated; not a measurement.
{"formula": "TlCeP2S6", "space_group": "P2_1/c", "property": "band gap", "method": {"name": "HSE06, without phonons or spin–orbit coupling", "program": "dft", "known_error": "We have no test on such magnets, and in our tests on 44 magnetic insulators of 3d metals HSE06 missed the measured gap by 0.7 eV on average."}, "notes": ["The least direct gap is taken within one spin.", "HSE06's band edges were sought on its k-mesh, at points where the ground state's bands lie at or near their edges, and where its own levels pointed to a narrower gap. So a place that symmetry doesn't fix is usually taken from those bands, and is only rough.", "Spin–orbit coupling, which is left out, splits a partly filled f shell, and may change this gap markedly.", "Coordinates of k are in the reciprocal axes of the conventional cell.", "The remaining notes are on the crystal's structure and ground state.", "r²SCAN leaves the 4f electron of trivalent Ce at the Fermi level, which can make an insulator a metal. A partly filled 4f shell has several states in r²SCAN, and a calculation can end in one that is up to 0.1 eV per atom above the lowest.", "r²SCAN can choose the wrong magnetic order, or give one to a crystal that really has none."], "caution": "The crystal's structure or ground state is in some doubt; see the notes after the results.", "values": {"band_gap_eV": 3.51, "gap_type": "indirect", "valence_top_at": "near k = (0, 0.33, 0)", "conduction_bottom_at": "Γ", "least_direct_gap_eV": 3.57, "least_direct_gap_at": "Γ", "band_gap_with_spin_orbit_eV": null}, "structure": {"cell": {"a": 12.151, "b": 7.536, "c": 11.407, "beta": 109.36}, "sites": [["Tl", "4e", 0.1272, 0.0952, 0.373], ["Ce", "4e", 0.352, 0.6071, 0.5975], ["P", "4e", 0.2128, 0.621, 0.2703], ["P", "4e", 0.3302, 0.0988, 0.7563], ["S", "4e", 0.1193, 0.5252, 0.3711], ["S", "4e", 0.1337, 0.7064, 0.0953], ["S", "4e", 0.2279, 0.215, 0.1449], ["S", "4e", 0.3268, 0.6905, 0.865], ["S", "4e", 0.4104, 0.1846, 0.9329], ["S", "4e", 0.4467, 0.5202, 0.1872]], "relaxed_in": "r²SCAN", "starting_structure": "a calculated one from the Materials Project"}, "ground_state": {"method": "r²SCAN", "program": "dft", "energy_above_hull_meV_per_atom": 0, "band_gap_eV": 0.98, "band_gap_with_spin_orbit_eV": 0.91, "magnetic_order": "ferromagnetic", "kind_of_order_is_decided_in_this_method": false}, "notes_on_the_results": {"notes": ["At their nearest, the two edges' k-points lie 0.28 Å⁻¹ apart.", "Both edges belong to the majority spin.", "HSE06 with spin–orbit coupling isn't set up here for magnets. The change that the coupling makes in r²SCAN would leave a gap of 3.44 eV, but what it does to this partly filled shell there needn't hold in HSE06.", "The remaining notes are on the crystal's structure and ground state.", "The magnetic order is undecided, since the lowest states are too close to rank with confidence."]}, "run_times": {"this_property": ["HSE06 single point with band energies (40 atoms, 9 k-points, bands at 7 k-points, spin-polarised): 43 min on 32 vCPUs (AMD EPYC)."]}}